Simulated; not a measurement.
{"formula": "CaVNiP2", "space_group": "I-4m2", "property": "electric field gradients and quadrupole couplings", "method": {"name": "r²SCAN", "program": "our DFT code", "known_error": "In our tests on 74 crystals, none a known magnet or with a U, 83 quadrupole couplings lay typically 10% from the measured ones, but small ones can be far off, and in four salts with nearly degenerate d orbitals Fe's Mössbauer splittings were mostly 1.6 to 3 times too large."}, "notes": ["The gradients are for atoms at rest. Vzz is the tensor's principal value of largest size. A coupling is the size of eQVzz/h, for the isotope's tabulated quadrupole moment Q (Stone, IAEA, INDC(NDS)-0833, 2021).", "The gradient at Ni is less sure than the known error says. In our repeats of gradients over 0.3 × 10²¹ V/m² that passed our other checks, our DFT code's and VASP's sizes differed by over a quarter at 17 of 48 sites of Ni and 12 of 44 of Ir, against 4% of all others.", "The gradients are those of the magnetic state, whose order, uneven filling of the orbitals or slight distortion can give a site a gradient or an asymmetry that the structure's symmetry forbids. Where it makes a site's atoms differ, the largest is given. An NQR line leaves out the hyperfine field of that order, which would split it.", "The remaining notes are on the crystal's structure and ground state.", "r²SCAN can give a metal moments that are too large, or that the real one lacks, and can choose the wrong order."], "caution": "Some of these results are doubtful; see the notes after them.", "values": {"sites": {"Ca": {"Vzz_1e21_V_per_m2": -1.0, "asymmetry": 0.0, "isotope": "43Ca", "quadrupole_coupling_size_MHz": 0.982, "highest_NQR_line_MHz": 0.21}, "V": {"Vzz_1e21_V_per_m2": 2.43, "asymmetry": 0.0, "Vzz_axis": "along c", "isotope": "51V", "quadrupole_coupling_size_MHz": 3.05, "highest_NQR_line_MHz": 0.654}, "Ni": {"Vzz_1e21_V_per_m2": 1.98, "asymmetry": 0.0, "isotope": "61Ni", "quadrupole_coupling_size_MHz": 7.77, "highest_NQR_line_MHz": 3.89}, "P": {"Vzz_1e21_V_per_m2": -4.0, "asymmetry": 0.28}}}, "structure": {"cell": {"a": 3.841, "c": 11.228}, "sites": [["Ca", "2a", 0, 0, 0], ["V", "2c", 0, 0.5, 0.25], ["Ni", "2d", 0, 0.5, 0.75], ["P", "4e", 0, 0, 0.3619]], "relaxed_in": "r²SCAN", "starting_structure": "a calculated one from the Alexandria database"}, "ground_state": {"method": "r²SCAN", "program": "our DFT code", "energy_above_hull_meV_per_atom": 41, "magnetic_order": "ferromagnetic", "kind_of_order_is_decided_in_this_method": false}, "notes_on_the_results": {"notes": ["By Löwdin's projections, V's d orbitals hold 4.08 electrons, and dxy + dx²−y² − (dxz + dyz)/2 − dz² is 0.00, with z along the axis of Vzz. These counts move charge from anions to cations, so they compare only between sites with like neighbours, and to about 0.03 electron. A positive imbalance makes Vzz more positive, but uneven p orbitals, which aren't counted, often outweigh it.", "At Ca, Ni and P, a coarser mesh of k-points may change the gradient by up to a quarter, or by 0.04 × 10²¹ V/m² where it is small.", "The remaining notes are on the crystal's structure and ground state.", "The magnetic order is undecided, since the lowest states are too close to rank with confidence."]}, "run_times": {"this_property": ["Our DFT code, r²SCAN single point with electric field gradients (5 atoms, 4,500 k-points, spin-polarised): 45 s on 16 vCPUs (AMD EPYC).", "Our DFT code, r²SCAN single point with electric field gradients (5 atoms, 2,304 k-points, spin-polarised): 92 s on 4 vCPUs (AMD EPYC).", "Our DFT code, r²SCAN single point (5 atoms, 972 k-points, spin-polarised): 64 s on 4 vCPUs (AMD EPYC).", "Together these used 22 vCPU-minutes."]}}